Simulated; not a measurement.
{"formula": "NaYP2O7", "space_group": "P2_1", "property": "piezoelectric response", "method": {"name": "r²SCAN, from the Berry phases and stresses of strained cells, the Born charges and the vibrations at Γ, at 0 K", "program": "dft", "known_error": "In our tests of r²SCAN on three crystals like wurtzite, d₃₃ was 2 to 20% from the measured one, and a soft crystal's coefficients, or those whose electrons' and atoms' parts largely cancel, can be much further off."}, "notes": ["The coefficients are the independent ones of one domain, in Voigt's notation, with x along a and y in the plane of a and b. e is for a held strain, and d for a free crystal. Both change sign in the inverted crystal.", "The remaining notes are on the crystal's structure and ground state.", "The gap in r²SCAN is typically 20 to 30% too narrow, by our tests."], "caution": "Some of these results are doubtful; see the notes after them.", "values": {"largest_longitudinal_e_C_per_m2": 0.39, "largest_longitudinal_d_pC_per_N": 5.6, "largest_shear_d_pC_per_N": 12.1, "size_of_hydrostatic_d_pC_per_N": null, "largest_longitudinal_g_mV_m_per_N": 81.0, "largest_thickness_coupling_k2_percent": 3.8, "largest_shear_thickness_coupling_k2_percent": 5.1, "largest_clamped_film_e31f_C_per_m2": 0.41, "largest_harvesting_figure_GPa": 2.5, "e_C_per_m2": {"e14": 0.17, "e16": -0.08, "e21": -0.26, "e22": -0.39, "e23": 0.39, "e25": 0.08, "e34": 0.0, "e36": 0.15}, "d_pC_per_N": {"d14": 11.6, "d16": -1.3, "d21": -2.4, "d22": -5.3, "d23": 7.2, "d25": 6.6, "d34": 0.2, "d36": 3.3}, "elastic_constants_GPa": {"C11": 108, "C12": 31.9, "C13": 32.0, "C22": 57.5, "C23": 2.6, "C33": 78.9, "C44": 14.7, "C55": 20.6, "C66": 47.3, "C15": -10.3, "C25": -4.4, "C35": -14.2, "C46": -1.3}}, "structure": {"cell": {"a": 7.081, "b": 5.326, "c": 8.679, "beta": 110.75}, "sites": [["Na", "2a", 0.1647, 0, 0.0526], ["Y", "2a", 0.2069, 0.5043, 0.7518], ["P", "2a", 0.1262, 0.5266, 0.3141], ["P", "2a", 0.4498, 0.478, 0.1887], ["O", "2a", 0.0233, 0.7451, 0.2018], ["O", "2a", 0.035, 0.2798, 0.2326], ["O", "2a", 0.1264, 0.5599, 0.4865], ["O", "2a", 0.2872, 0.5614, 0.0288], ["O", "2a", 0.3581, 0.1304, 0.7675], ["O", "2a", 0.3599, 0.5322, 0.3321], ["O", "2a", 0.4888, 0.1965, 0.1903]], "relaxed_in": "r²SCAN", "starting_structure": "a measured one from the Crystallography Open Database"}, "ground_state": {"method": "r²SCAN", "program": "dft", "energy_above_hull_meV_per_atom": 21, "magnetic_order": "none"}, "notes_on_the_results": {"notes": ["The longitudinal e is largest in size along b, at −0.39 C/m². Of that, +0.24 comes from the electrons with the atoms held, and −0.63 from the atoms' shifts, to which the vibration at 1071 cm⁻¹ (63% O and 37% P, by kinetic energy) gives −0.53.", "A plate's most nearly longitudinal thickness vibration has a coupling k² of up to 3.8%, with the plate's normal along b. Along it, the static permittivity with the cell held is 7.4, and the stiffness against stretching is 57 GPa. A shear thickness vibration's k² is up to 5.1%, with the normal along (x, y, z) = (0.20, 0.82, 0.54). Its motion is along (x, y, z) = (0.37, −0.48, 0.80), with an e of 0.30 C/m² in size and a stiffness at zero field of 26.3 GPa. The static permittivity along that normal is 7.0.", "In a film that its substrate holds in the plane, the transverse coefficient e₃₁,f, which is the charge on its faces for a stretch in the plane, is up to 0.41 C/m² in size, with the film's normal along b. With that normal, e₃₁,f is +0.41 C/m² for a stretch along (x, y, z) = (0.11, 0.00, 0.99), against −0.05 for one across that. Of the +0.41, −0.11 comes from the electrons with the atoms held, and +0.52 from the atoms' shifts, to which the vibration at 81 cm⁻¹ (70% O and 14% Y, by kinetic energy) gives +0.30. The harvesting figure e₃₁,f²/ε is up to 2.5 GPa, with the normal along b, where the film's relative permittivity is 7.7.", "In size, the largest longitudinal d is 5.6 pC/N, along (x, y, z) = (−0.48, 0.83, 0.29). The largest voltage coefficient g of a plate with electrodes on its faces, which is d over the free crystal's permittivity, both along its normal, is 81.0 mV m/N, along (x, y, z) = (−0.50, 0.80, 0.32). The largest shear coefficient of any cut is 12.1 pC/N in size, with the field along (x, y, z) = (0.49, 0.80, 0.33), and the shear in a plane that contains the field. The hydrostatic coefficient is too unsure to count as a result, since a small error in the forces would change it by more than a quarter. For a field along the polar axis, in whichever sense gives the larger result, the least of the three principal strain coefficients is −5.3 pC/N.", "Those oversensitive figures came out as follows: the hydrostatic coefficient 0.4 pC/N."]}, "run_times": {"this_property": ["r²SCAN DFPT Γ-point phonons, permittivity and Born charges with their ground state (22 atoms, 36 k-points, further k-points of its own for the field's response): 74 s on 16 vCPUs (Intel Xeon).", "r²SCAN single point with Berry-phase polarisation, 5 runs (22 atoms, 60 k-points): 18 to 25 s each on 4 vCPUs (AMD EPYC), summing to 1.8 min.", "r²SCAN single point with Berry-phase polarisation, 4 runs (22 atoms, 60 k-points): 12 to 14 s each on 16 vCPUs (AMD EPYC), summing to 52 s.", "Together these used 41 vCPU-minutes."]}}